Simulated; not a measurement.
{"formula": "Ag9GaS6", "space_group": "P1", "property": "refractive index and optical absorption", "method": {"name": "r²SCAN by independent particles, moved to HSE06's gap, without excitons, local fields, phonons or spin–orbit coupling", "program": "dft", "known_error": "In our tests on 54 crystals with direct gaps over 1.2 eV, it missed the refractive index measured below the gap by 3% on average, while Abbe numbers were about a quarter too high, and absorption near the edge was often only half the measured."}, "notes": ["The onsets share the error of HSE06's gap. In our tests on 80 compounds of Cu or Ag, HSE06 missed the measured gap by 0.35 eV on average, and was usually too narrow.", "The remaining notes are on the crystal's structure and ground state.", "r²SCAN puts Cu's and Ag's filled d levels too high, so such a compound's gap is typically 0.6 to 1.1 eV too narrow, and can close."], "caution": "Some of these results are doubtful; see the notes after them.", "structure": {"cell": {"a": 7.569, "b": 7.614, "c": 7.651, "alpha": 89.96, "beta": 60.43, "gamma": 60.32}, "sites": [["Ag", "1a", 0, 0, 0], ["Ag", "1a", 0.0283, 0.1967, 0.6112], ["Ag", "1a", 0.2842, 0.7417, 0.5503], ["Ag", "1a", 0.3285, 0.9634, 0.1316], ["Ag", "1a", 0.4809, 0.5061, 0.0033], ["Ag", "1a", 0.5205, 0.9855, 0.5415], ["Ag", "1a", 0.6091, 0.344, 0.5738], ["Ag", "1a", 0.6783, 0.0521, 0.8531], ["Ag", "1a", 0.9305, 0.6208, 0.5372], ["Ga", "1a", 0.9487, 0.5071, 0.0472], ["S", "1a", 0.1801, 0.3894, 0.6857], ["S", "1a", 0.2066, 0.3651, 0.154], ["S", "1a", 0.4657, 0.7339, 0.7658], ["S", "1a", 0.6931, 0.3978, 0.1918], ["S", "1a", 0.7125, 0.8688, 0.1458], ["S", "1a", 0.9751, 0.9537, 0.4579]], "relaxed_in": "r²SCAN", "starting_structure": "a guess, made by putting other elements into another crystal's structure, and relaxing or resizing it with learned potentials"}, "values": {"refractive_index_at_long_wavelengths": 2.92, "electronic_permittivity": 8.53, "refractive_index_at_589_nm": 3.05, "refractive_index_at_589_nm_by_polarisation": {"at 19° from b": 2.99, "at 48° from a": 3.03, "nearly perpendicular to the ab plane": 3.12}, "birefringence_at_long_wavelengths": 0.077, "birefringence_at_589_nm": 0.132, "abbe_number": null, "onset_of_direct_absorption_at_1_per_μm_eV": 0.98, "onset_above_band_gap_eV": 0.08, "onset_of_direct_absorption_at_10_per_μm_eV": 2.38, "direct_absorption_at_589_nm_per_μm": 7.7, "efficiency_of_an_ideal_solar_cell_0.5_μm_thick_by_direct_absorption_percent": 27.4}, "ground_state": {"method": "r²SCAN", "program": "dft", "energy_above_hull_meV_per_atom": 0, "magnetic_order": "none"}, "notes_on_the_results": {"notes": ["Every transition is moved up by 0.53 eV, which makes the least direct gap 0.91 eV, as in HSE06. That is also its band gap, to within 0.02 eV.", "The transition across r²SCAN's least direct gap, at Γ, is allowed: its Kane energy 2|p|²/m is 1.07 eV, as a mean over polarisations. Another strong transition lies only 0.09 eV higher, and isn't counted.", "Some polarisation reaches 1 per μm at 0.92 eV, and at 1.24 eV all of them do, a spread of 0.33 eV. The first polarisation lies at 21° from a and the last at 16° from c, 86° apart.", "Up to 8 eV, the mean ε₂, smoothed, has peaks of 7.7 at 4.0 eV and 7.7 at 6.4 eV.", "Light of 589 nm lies above the direct gap, so the index there is the real part of a complex one, which we haven't tested and which can change fast with the wavelength. The mean index rises by 0.1128 from 656 to 486 nm, for an Abbe number of 18.2, which doesn't count, since the crystal absorbs at or near those wavelengths.", "Sunlight (AM1.5G) offers 52.1 mA/cm² above the band gap of 0.89 eV, of which a film 500 nm thick on a mirror, with no reflection at its front, absorbs 49.1. With only the radiative loss of a perfect absorber with that gap, a film's efficiency would be 27.4%. That is as uncertain as the absorption near the edge.", "The shift exceeds the gap that it corrects, so the strength of the absorption near the edge is uncertain."]}, "run_times": {"this_property": ["HSE06 single point with band energies (16 atoms, 60 k-points, bands at 7 k-points): 75 s on 32 vCPUs (AMD EPYC).", "HSE06 single point (16 atoms, 60 k-points): 2.8 min on 32 vCPUs (AMD EPYC).", "r²SCAN single point with independent-particle optics, 2 runs (16 atoms, 5×5×5 k-mesh): 44 s (1 k-point for the optics, 20 empty bands) and 24 min (62 empty bands) on 16 vCPUs (AMD EPYC).", "Together these used 8.8 vCPU-hours."]}}